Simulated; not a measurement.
{"formula": "CaLa2Co", "space_group": "R-3m", "property": "electric field gradients and quadrupole couplings", "method": {"name": "r²SCAN", "program": "dft", "known_error": "In our tests on 74 crystals, 83 quadrupole couplings of various elements lay typically 10% from the measured ones, and within 25% four times in five, though small ones can be far off."}, "notes": ["The gradients are for atoms at rest. Vzz is the tensor's principal value of largest size. A coupling is the size of eQVzz/h, for the isotope's tabulated quadrupole moment Q (Stone, IAEA, INDC(NDS)-0833, 2021).", "The remaining notes are on the crystal's structure and ground state.", "r²SCAN puts the magnetic metals Cr, Fe and Co too low in energy beside many of their compounds, so one that has been made can seem unstable, most of all where that element is among its competing phases."], "caution": "Some of these results are doubtful; see the notes after them.", "values": {"sites": {"Ca": {"Vzz_1e21_V_per_m2": 0.11, "asymmetry": 0.0, "isotope": "43Ca", "quadrupole_coupling_size_MHz": 0.106, "highest_NQR_line_MHz": 0.023}, "La": {"Vzz_1e21_V_per_m2": -1.08, "asymmetry": 0.0, "isotope": "139La", "quadrupole_coupling_size_MHz": 5.37, "highest_NQR_line_MHz": 1.15}, "Co": {"Vzz_1e21_V_per_m2": -0.51, "asymmetry": 0.0, "Vzz_axis": "along c", "isotope": "59Co", "quadrupole_coupling_size_MHz": 5.22, "highest_NQR_line_MHz": 1.12}}}, "structure": {"cell": {"a": 4.013, "c": 29.884}, "sites": [["Ca", "3a", 0, 0, 0], ["La", "6c", 0, 0, 0.2166], ["Co", "3b", 0, 0, 0.5]], "relaxed_in": "r²SCAN", "starting_structure": "a calculated one from the Alexandria database"}, "ground_state": {"method": "r²SCAN", "program": "dft", "energy_above_hull_meV_per_atom": 92, "magnetic_order": "none"}, "notes_on_the_results": {"notes": ["By Löwdin's projections, Co's d orbitals hold 8.05 electrons, and dxy + dx²−y² − (dxz + dyz)/2 − dz² is −0.01, with z along the axis of Vzz. These counts move charge from anions to cations, so they compare only between sites with like neighbours, and to about 0.03 electron. A positive imbalance makes Vzz more positive, but uneven p orbitals, which aren't counted, often outweigh it.", "At Ca and La, a coarser mesh of k-points may change the gradient by up to a quarter, or by 0.04 × 10²¹ V/m² where it is small.", "The remaining notes are on the crystal's structure and ground state.", "Another structure of this formula, one from Alexandria in space group R3m, lies 9 meV per atom below the crystal."]}, "run_times": {"this_property": ["r²SCAN single point with electric field gradients, 2 runs (4 atoms): 12 s (3,200 k-points) and 33 s (8,464 k-points) on 16 vCPUs (Intel Xeon).", "r²SCAN single point (4 atoms, 2,000 k-points): 33 s on 4 vCPUs (AMD EPYC).", "Together these used 14 vCPU-minutes."]}}